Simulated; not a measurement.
{"material": "an amorphous solid of 80.5% In₂O₃, 16.5% SnO₂, 3.1% ZnO by moles", "nominal_atomic_percent": {"In": 35.14, "O": 60.58, "Sn": 3.6, "Zn": 0.67}, "how_its_cells_were_made": "The learned potential PET-MAD-S 1.6 cooled 6 melts of about 101 atoms (starting temperature 3200 to 3500 K) at 70 to 670 K/ps, with its pressure corrected to DFT's, to 45% of their starting temperature, and then to 300 K in a few ps. VASP, in r²SCAN+rVV10 without spin, then relaxed each glass's atoms and volume at 0 K. Springs kept the hot anions from pairing. So fast a quench leaves more disorder than a real glass has, and the composition may really crystallise or unmix.", "cell": "Number 1 of 6. One cell's values scatter about the glass's.", "atoms_in_the_cell": {"In": 36, "O": 62, "Sn": 4}, "structure": {"method": "A learned potential's quench, last relaxed in r²SCAN+rVV10 by our DFT code.", "cubic_cell_side_angstrom": 10.957, "positions_angstrom": {"In": [[3.48, 9.03, 3.18], [9.37, 3.12, 3.89], [3.16, 0.55, 6.45], [8.17, 8.11, 1.16], [5.47, 6.42, 0.08], [6.85, 4.79, 6.77], [7.45, 8.76, 8.16], [4.2, 6.27, 4.25], [1.03, 0.69, 9.11], [2.76, 8.96, 9.37], [5.73, 9.58, 5.57], [0.77, 2.98, 6.51], [4.76, 3.85, 1.99], [3.39, 3.42, 9.65], [1.3, 8.18, 6.19], [9.36, 0.08, 6.7], [10.26, 8.1, 9.41], [2.42, 6.05, 1.17], [0.87, 8.85, 1.23], [9.19, 8.37, 4.71], [8.17, 0.24, 2.94], [5.68, 9.53, 0.2], [7.73, 3.1, 0.89], [8.68, 10.86, 10.4], [7.51, 5.67, 3.73], [3.3, 0.69, 0.4], [0.94, 5.66, 4.09], [6.47, 1.89, 5.71], [7.95, 5.81, 9.6], [9.82, 5.75, 6.8], [2.08, 2.79, 3.53], [4.85, 1.0, 3.25], [0.09, 2.21, 0.95], [9.47, 2.82, 8.92], [3.82, 3.71, 6.47], [1.35, 5.77, 9.01]], "O": [[2.96, 4.96, 2.93], [5.67, 8.31, 7.23], [1.91, 2.14, 10.5], [2.65, 2.32, 7.6], [1.23, 7.67, 10.2], [10.3, 1.18, 10.26], [7.71, 2.0, 9.98], [3.2, 5.01, 8.3], [9.42, 9.89, 8.57], [0.15, 4.27, 8.1], [7.48, 3.58, 4.95], [3.88, 10.51, 4.73], [8.37, 7.43, 3.07], [7.51, 10.29, 1.15], [5.63, 5.37, 3.06], [1.44, 9.55, 3.15], [6.59, 0.28, 4.28], [6.22, 2.37, 2.16], [1.52, 1.34, 5.14], [6.08, 5.73, 8.55], [7.96, 6.24, 5.69], [0.47, 6.62, 2.18], [0.34, 7.07, 7.74], [4.83, 5.55, 6.12], [2.37, 7.21, 4.61], [1.13, 4.95, 10.95], [7.94, 9.47, 6.06], [9.89, 9.17, 0.32], [0.94, 1.2, 2.52], [0.34, 3.83, 2.6], [2.12, 4.12, 5.26], [2.91, 8.0, 1.44], [2.9, 7.85, 7.47], [8.76, 4.61, 2.43], [6.82, 10.48, 9.38], [6.9, 4.9, 0.23], [7.8, 1.4, 7.31], [4.46, 2.39, 4.87], [8.8, 7.14, 8.19], [9.59, 1.14, 4.73], [4.42, 10.5, 1.83], [5.67, 3.08, 7.41], [9.7, 9.84, 3.23], [10.9, 9.77, 5.72], [1.63, 10.35, 10.79], [4.79, 1.98, 10.05], [4.14, 7.36, 9.77], [10.45, 4.25, 5.29], [7.16, 7.9, 10.16], [2.0, 10.36, 7.82], [5.11, 8.14, 4.19], [9.69, 3.68, 0.02], [10.67, 7.0, 5.2], [3.46, 2.18, 2.07], [4.21, 10.31, 9.98], [8.48, 4.42, 8.05], [9.07, 1.88, 2.05], [10.65, 1.54, 7.62], [5.25, 0.4, 6.99], [9.41, 6.55, 0.02], [5.95, 7.88, 1.45], [4.0, 4.82, 0.28]], "Sn": [[0.3, 10.96, 4.03], [10.34, 5.22, 1.19], [6.17, 1.33, 8.69], [4.52, 6.76, 7.86]]}}, "density": {"method": "The volume that VASP's r²SCAN+rVV10 gave after the learned potential's quench.", "known_error": "It was 4% from the measured density (root mean square) in 45 oxide glasses and dense films.", "g_per_cm3": 7.07}, "thermal_conductivity": {"method": "Calculated by the harmonic theory of Allen and Feldman, in r²SCAN+rVV10 without spin, by our plane-wave PAW DFT code. That relaxed the cell's atoms again at its volume, to 0.003 eV/Å, and found its force constants by perturbation theory, at 500 eV and Γ. They were interpolated to 4×4×4 wavevectors, with the long-ranged forces of the Born charges. A mode's diffusivity sums its couplings to the others by the heat flux, and we gave that sum's delta function a Gaussian's standard deviation of 1 meV, which is four spacings of the lower half of the modes. The modes have Bose–Einstein statistics, and the structure is frozen at every temperature. Anharmonicity, the long free paths of sound waves, any electrons' heat and a film's interfaces are left out.", "known_error": "It usually reads low, and it failed its check on films. For about 55 bulk oxide glasses at room temperature, it gave a median 0.8 of the measured value, and 0.65 to 1.1 for eight in ten. About a quarter of those were measured as diffusivities, which we multiplied by our own heat capacities. For 19 oxide and nitride films the median was 0.8 too, but that range was 0.5 to 1.6, and it predicted the changes between one laboratory's films no better than assuming none. In–Zn and In–Ga–Zn oxides read 0.45 to 0.75, and no oxide of Hf or Zr could be checked. Other temperatures are nearly unchecked, and the cold values can be much lower still, as Si₃N₄'s was at 100 K.", "at_300_k_w_per_m_k": 0.875, "along_x_y_and_z_at_300_k_w_per_m_k": [0.893, 0.882, 0.851], "by_temperature_w_per_m_k": {"100 K": 0.484, "150 K": 0.642, "200 K": 0.752, "250 K": 0.825, "300 K": 0.875, "400 K": 0.935, "500 K": 0.966, "600 K": 0.984}}, "dielectric_response": {"method": "Perturbation theory in r²SCAN+rVV10 by our DFT code, on a shifted 2×2×2 mesh, with the ions' part from the harmonic modes at Γ. One soft mode can dominate that part in a cell.", "known_error": "These weren't themselves checked against measurements. In 356 oxide cells both constants were a median 2% above those of a method in VASP, whose static constant erred by about 25% against measured oxides. That one was 1.6 to 1.8 times too high for five of nine films with much La or Zr, and only 0.4 to 0.6 of the four highest measured constants, those of Nb₂O₅, SrTa₂O₆, LaLuO₃ and a bismuth borate.", "electronic_dielectric_constant": 4.57, "static_dielectric_constant": 16.8, "mean_born_charges_e": {"In": 3.3, "O": -2.18, "Sn": 4.14}}, "notes_on_the_results": {"remarks": ["1 of the 6 melts showed Bragg peaks at first, and ended amorphous only when cooled again, faster."]}, "run_times": ["r²SCAN+rVV10 relaxation, perturbation theory with a field and Allen–Feldman sums in our DFT code (102 atoms): 748 s on 16 vCPUs (AMD EPYC)."]}